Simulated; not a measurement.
{"conductor": "Ir (fcc)", "boundary": "Σ9 (771)/(-5-57)[1-10] asymmetric tilt boundary", "disorientation_deg": 38.9, "series": ["The resistance of grain boundaries in Ir (fcc): the misorientation of the (114) twin, on other planes through [1-10]", "The resistance of the Σ9 (771)/(-5-57)[1-10] asymmetric tilt boundary in cubic conductors"], "method": "Landauer transmission at zero bias between two semi-infinite perfect crystals, from plane-wave PAW DFT in our DFT code, in r²SCAN, PBEsol, LAK (the meta-GGA of Lebeda, Aschebrock and Kümmel) and PBEsol+SOC (with spin–orbit coupling), all on one structure. The junction's potential comes from a slab of 141 atoms, with about 15 Å or more of each crystal, k-points that span 38 Å or more, a Gaussian smearing of 0.1 eV and no search for lower electronic states. The program then solved that slab again with Fermi–Dirac occupations at 300 K, on k-points that it chose for an error of 1% in the resistance (406 inequivalent ones in r²SCAN, where the table of runs counts the first run's). Each crystal's potential comes from a bulk run of its own. The plane waves fade out smoothly around 570 eV in r²SCAN, 330 eV in PBEsol, 570 eV in LAK and 330 eV in PBEsol+SOC. The conductance per area, G, is averaged over the electrons' energies at 300 K, with the atoms at rest, and is summed over 381 inequivalent k-points in r²SCAN, which the program refined. With G₁ and G₂ the perfect crystals' ballistic conductances, the specific resistance is 1/G − (1/G₁ + 1/G₂)/2, a formula that takes the arriving electrons' directions to be randomised. 1 fΩ m² is 10⁻¹⁵ Ω m².", "structure_found_by": "The clean boundary is flat, ordered and at 0 K. 6,580 trials on interatomic potentials, ranked by the learned potential PET-MAD, proposed its forms. r²SCAN relaxed the best in a periodic bicrystal, whose boundaries are about 12 Å apart, and this is the lowest that ended soundly, or the simplest that ties with it. It was then set between two perfect crystals at r²SCAN's lattice, which were held at the offset of that bicrystal's grains, and r²SCAN relaxed the 25 Å between them again, in a slab with about 7 Å or more of each.", "tests": "On 15 ordered grain boundaries in 11 conductors, 25 Å of each crystal in the slab changed the resistance by at most 0.5%. Relaxing a region about 10 Å thicker around each of those boundaries changed its resistance by at most 2%. As a second code, SIESTA with TBtrans repeated 200 of our smaller ordered boundaries in PBEsol, on the same structures and by the same formula. Of those, 95 had a guest, and 183 were drawn at random. It gave no result on 2 more. Our DFT code's whole resistance differed from SIESTA's by a median 1.3%, and by at most 20%.", "lab_check": "This method missed its lab check. As a share of what measured polycrystals show for each boundary crossed, which is itself uncertain by up to twofold, the median resistance of clean coincidence boundaries was about 90% in Al, 20% in Cu and 20% in Ni. Against less certain measurements it was about 50% in Au and 80% in Mo. Aluminium's coherent twin resisted 9 times as much as in its one measurement, in each of two programs. Earlier studies by this method missed too, as real boundaries in bulk metals resisted more than the calculated ones.", "doubts": ["Some of these results are doubtful; see the notes after them."], "results": {"r²SCAN": {"specific_resistance_fOhm_m2": 0.599, "conductance_per_fOhm_m2": 0.9013, "perfect_crystal's_ballistic_conductance_per_fOhm_m2": {"lower grain": 2.0, "upper grain": 1.92}, "percent_of_channels_reflected": {"lower grain": 55.0, "upper grain": 53.0}, "percent_that_must_reflect_for_want_of_a_channel_at_the_same_wavevector_of_this_cell": {"lower grain": 8.0, "upper grain": 4.0}, "program's_estimate_of_the_k_sum's_error_in_the_conductance_percent": 0.8}, "PBEsol": {"specific_resistance_fOhm_m2": 0.583, "conductance_per_fOhm_m2": 0.919, "perfect_crystal's_ballistic_conductance_per_fOhm_m2": {"lower grain": 2.02, "upper grain": 1.94}, "percent_of_channels_reflected": {"lower grain": 54.6, "upper grain": 52.7}, "percent_that_must_reflect_for_want_of_a_channel_at_the_same_wavevector_of_this_cell": {"lower grain": 8.0, "upper grain": 4.0}, "program's_estimate_of_the_k_sum's_error_in_the_conductance_percent": 0.8}, "LAK": {"specific_resistance_fOhm_m2": 0.628, "conductance_per_fOhm_m2": 0.8721, "perfect_crystal's_ballistic_conductance_per_fOhm_m2": {"lower grain": 1.97, "upper grain": 1.89}, "percent_of_channels_reflected": {"lower grain": 55.7, "upper grain": 53.8}, "percent_that_must_reflect_for_want_of_a_channel_at_the_same_wavevector_of_this_cell": {"lower grain": 8.0, "upper grain": 4.0}, "program's_estimate_of_the_k_sum's_error_in_the_conductance_percent": 0.8}, "PBEsol+SOC": {"specific_resistance_fOhm_m2": 0.629, "conductance_per_fOhm_m2": 0.8623, "perfect_crystal's_ballistic_conductance_per_fOhm_m2": {"lower grain": 1.92, "upper grain": 1.85}, "percent_of_channels_reflected": {"lower grain": 55.2, "upper grain": 53.3}, "percent_that_must_reflect_for_want_of_a_channel_at_the_same_wavevector_of_this_cell": {"lower grain": 8.0, "upper grain": 4.0}, "program's_estimate_of_the_k_sum's_error_in_the_conductance_percent": 0.9}}, "range_across_methods_as_percent_of_their_mean": 7.4, "resistivity_that_one_such_boundary_across_a_line_every_10_nm_would_add_uOhm_cm": {"r²SCAN": 5.99, "PBEsol": 5.83, "LAK": 6.28, "PBEsol+SOC": 6.29}, "copper_calculated_likewise": {"boundary": "Σ9 (771)/(-5-57)[1-10] asymmetric tilt boundary", "specific_resistance_fOhm_m2": {"r²SCAN": 0.21, "PBEsol": 0.207, "LAK": 0.217}, "this_boundary's_over_that": {"r²SCAN": 2.9, "PBEsol": 2.8, "LAK": 2.9}}, "the_boundary": {"about": "In r²SCAN, for the clean boundary in the periodic bicrystal. A bond joins atoms within 3.28 Å. An atom is disturbed if its neighbours lie, as a root mean square, over a tenth of the shortest bond from their places in either grain. The grains are distorted even in their middles, so the bicrystal's two boundaries interact. ", "lattice_constants_A": [3.845, 3.845, 3.845], "energy_J_m2": 1.435, "excess_volume_A3_per_A2": 0.3, "repeat's_area_A2": 36.8, "the_boundary's_plane_is": "no mirror or glide plane", "disturbed_atoms_per_nm2": 35.4, "net_bonds_missing_per_nm2": 24.5, "shortest_distances_A": {"bicrystal": {"Ir–Ir": 2.43}, "bulk": {"Ir–Ir": 2.72}}}, "its_electrons": {"method": "r²SCAN", "percent_reflected_at_0.15_eV_below_the_Fermi_level_at_it_and_0.15_eV_above": [54, 54, 54], "least_and_most_Bader_charge_e": {"between_the_crystals": {"Ir": [-0.04, 0.05]}, "in_the_lower_crystal": {"Ir": 0.0}}}, "structure": {"repeat_in_the_plane_A": [[2.7188, 0.0, 0.0], [-1.3594, 13.5259, 0.0]], "lower_crystal": {"fills_the_heights_below_A": -0.92, "vectors_A": [[-2.7188, 0.0, 0.0], [-1.3594, -13.5259, 0.0], [0.0, -3.8255, 0.3864]], "atoms_A": [["Ir", 0.68, 8.676, 5.07]]}, "atoms_between_A": [["Ir", 0.68, 11.95, -0.732], ["Ir", 0.68, 8.127, -0.345], ["Ir", 0.68, 4.306, 0.041], ["Ir", 0.68, 0.479, 0.432], ["Ir", -0.68, 10.179, 0.82], ["Ir", 2.039, 6.355, 1.207], ["Ir", 2.039, 2.526, 1.589], ["Ir", 0.68, 12.225, 1.973], ["Ir", 0.68, 8.4, 2.364], ["Ir", 0.68, 4.571, 2.74], ["Ir", 0.68, 0.747, 3.134], ["Ir", -0.68, 10.446, 3.526], ["Ir", 2.039, 6.622, 3.912], ["Ir", 2.039, 2.798, 4.308], ["Ir", 0.68, 12.497, 4.69], ["Ir", 0.68, 8.676, 5.084], ["Ir", 0.68, 4.85, 5.446], ["Ir", 0.68, 1.014, 5.829], ["Ir", -0.68, 10.718, 6.224], ["Ir", -0.68, 6.894, 6.602], ["Ir", 2.039, 3.065, 6.989], ["Ir", 0.68, 12.75, 7.379], ["Ir", 0.68, 8.944, 7.772], ["Ir", 0.68, 5.116, 8.146], ["Ir", 0.68, 1.272, 8.53], ["Ir", -0.68, 10.959, 8.963], ["Ir", -0.68, 7.192, 9.316], ["Ir", 2.039, 3.333, 9.682], ["Ir", 0.68, 13.006, 10.062], ["Ir", 0.68, 9.186, 10.549], ["Ir", 0.68, 5.446, 10.763], ["Ir", 0.68, 1.499, 11.154], ["Ir", -0.68, 11.269, 11.617], ["Ir", -0.68, 7.383, 12.078], ["Ir", 0.68, 4.23, 12.847], ["Ir", 2.039, 2.046, 13.275], ["Ir", -0.68, 13.273, 13.429], ["Ir", 0.68, 10.958, 13.869], ["Ir", -0.68, 8.671, 14.276], ["Ir", 0.68, 6.357, 14.418], ["Ir", 2.039, 4.025, 15.082], ["Ir", 0.68, 1.661, 15.525], ["Ir", 0.68, 12.876, 15.792], ["Ir", -0.68, 10.559, 16.19], ["Ir", 0.68, 8.232, 16.545], ["Ir", 2.039, 5.929, 16.908], ["Ir", 0.68, 3.599, 17.384], ["Ir", 2.039, 1.261, 17.783], ["Ir", -0.68, 12.476, 18.116], ["Ir", 0.68, 10.15, 18.506], ["Ir", -0.68, 7.835, 18.869], ["Ir", 0.68, 5.518, 19.244], ["Ir", 2.039, 3.184, 19.685], ["Ir", 0.68, 0.858, 20.079], ["Ir", 0.68, 12.06, 20.434], ["Ir", -0.68, 9.741, 20.824], ["Ir", 0.68, 7.418, 21.201], ["Ir", 2.039, 5.102, 21.582], ["Ir", 0.68, 2.772, 21.991], ["Ir", 2.039, 0.441, 22.38], ["Ir", -0.68, 11.645, 22.758], ["Ir", 0.68, 9.322, 23.141], ["Ir", -0.68, 7.003, 23.523]], "upper_crystal": {"fills_the_heights_above_A": 23.723, "vectors_A": [[2.7188, 0.0, 0.0], [1.3594, 13.5259, 0.0], [-1.3594, -2.3226, 0.3864]], "atoms_A": [["Ir", 0.68, 3.584, 17.347]]}}, "notes_on_the_results": {"doubts": ["In PBEsol+SOC: the program didn't reach its target for the k-points."]}, "run_times": ["r²SCAN relaxation between two leads, in our DFT code (99 atoms): 20 s on one H200.", "r²SCAN transmission in our DFT code (141 atoms): 5,561 s on one H200.", "PBEsol transmission in our DFT code (141 atoms): 663 s on one H200.", "LAK transmission in our DFT code (141 atoms): 5,614 s on one H200.", "PBEsol+SOC transmission in our DFT code (141 atoms): 2,611 s on one H200."]}